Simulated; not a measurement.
{"formula": "CsCdAsSe3", "space_group": "P2_1/c", "property": "refractive index and optical absorption", "method": {"name": "r²SCAN+rVV10 by independent particles, moved to HSE06's gap, without excitons, local fields, phonons or spin–orbit coupling", "program": "dft", "known_error": "In our tests on 54 crystals with direct gaps over 1.2 eV, it missed the refractive index measured below the gap by 3% on average, while Abbe numbers were about a quarter too high, and absorption near the edge was often only half the measured."}, "notes": ["Local fields, which are strong in a molecule or a molecular ion, would lower the index most along its bonds, and can halve the birefringence.", "The onsets share the error of HSE06's gap. In our tests on 150 semiconductors to which it gave 1 to 4 eV, HSE06 missed the measured gap by 0.3 eV on average, and was up to about 1 eV too narrow in ionic ones.", "The remaining notes are on the crystal's structure and ground state.", "The gap in r²SCAN+rVV10 is typically 20 to 30% too narrow, by our tests."], "caution": "Some of these results are doubtful; see the notes after them.", "structure": {"cell": {"a": 10.377, "b": 6.886, "c": 14.674, "beta": 132.18}, "sites": [["Cs", "4e", 0.1169, 0.207, 0.1818], ["Cd", "4e", 0.4818, 0.1714, 0.1425], ["As", "4e", 0.4027, 0.6441, 0.0321], ["Se", "4e", 0.2085, 0.1148, 0.4719], ["Se", "4e", 0.2535, 0.6848, 0.3446], ["Se", "4e", 0.3387, 0.6533, 0.6341]], "relaxed_in": "r²SCAN+rVV10", "starting_structure": "a measured one from the Crystallography Open Database"}, "values": {"refractive_index_at_long_wavelengths": 2.35, "electronic_permittivity": 5.54, "refractive_index_at_589_nm": 2.54, "refractive_index_at_589_nm_by_polarisation": {"perpendicular to the bc plane": 2.36, "along b": 2.6, "along c": 2.66}, "birefringence_at_long_wavelengths": 0.208, "birefringence_at_589_nm": 0.294, "abbe_number": 7.9, "onset_of_direct_absorption_at_1_per_μm_eV": 2.87, "onset_above_band_gap_eV": 0.04, "onset_of_direct_absorption_at_10_per_μm_eV": 3.04, "direct_absorption_at_589_nm_per_μm": 0, "efficiency_of_an_ideal_solar_cell_0.5_μm_thick_by_direct_absorption_percent": 6.2}, "ground_state": {"method": "r²SCAN+rVV10", "program": "dft", "energy_above_hull_meV_per_atom": 0, "magnetic_order": "none"}, "notes_on_the_results": {"notes": ["Every transition is moved up by 0.50 eV, which makes the least direct gap 2.83 eV, as in HSE06. That is also its band gap.", "The transition across r²SCAN+rVV10's least direct gap, at Γ, is weak: its Kane energy 2|p|²/m is 0.67 eV, as a mean over polarisations. The first transition at that point whose mean Kane energy is 1 eV or more lies 0.21 eV higher.", "Some polarisation reaches 1 per μm at 2.83 eV, and at 2.95 eV all of them do, a spread of 0.12 eV. The first polarisation lies at 56° from a and the last along c, 76° apart.", "Up to 10 eV, the mean ε₂, smoothed by 0.1 eV, has peaks of 7.1 at 4.7 eV, 7.5 at 6.6 eV and 7.3 at 7.2 eV.", "Sunlight (AM1.5G) offers 2.9 mA/cm² above the band gap of 2.83 eV, of which a film 500 nm thick on a mirror, with no reflection at its front, absorbs 2.7. With only the radiative loss of a perfect absorber with that gap, a film's efficiency would be 6.2%.", "Spin–orbit coupling, which is left out, narrows the band gap by 0.07 eV, and may move the onsets by as much."]}, "run_times": {"this_property": ["HSE06 single point with band energies (24 atoms, 18 k-points, bands at 9 k-points): 93 s on 32 vCPUs (AMD EPYC).", "r²SCAN+rVV10 single point with independent-particle optics (24 atoms, 24 k-points, 318 bands, k·p interpolation between the k-points): 64 s on 16 vCPUs (AMD EPYC).", "r²SCAN+rVV10 single point with independent-particle optics (24 atoms, 24 k-points, 1 k-point for the optics, 47 empty bands): 37 s on 16 vCPUs (AMD EPYC).", "Together these used 77 vCPU-minutes."]}}